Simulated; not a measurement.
{"formula": "CaRh2In", "space_group": "P4/mmm", "property": "plasma frequency and Fermi velocity", "method": {"name": "r²SCAN", "program": "The DFT code and BoltzTraP2 26.3.1", "known_error": "In our tests on 28 metals, its plasma frequencies missed the measured ones by 13% in the median and were mostly too high, most of all in the magnets Fe and FeSn, at 1.7 and 2.6 times the measured."}, "notes": ["BoltzTraP2 interpolated the bands from 272 irreducible k-points. The sums over the Fermi surface are at 300 K, without spin–orbit coupling. The plasma frequency is Drude's, unscreened. All electrons are taken to have one mean free path λ, which isn't calculated. Correlations that make electrons heavier are left out."], "values": {"plasma_frequency_eV": 4.82, "rms_fermi_velocity_1e5_m_per_s": 6.25, "resistivity_times_mean_free_path_1e-16_ohm_m2": 14.3, "lowest_plasma_frequency_eV": 4.54, "highest_plasma_frequency_eV": 4.95, "resistivity_times_mean_free_path_along_best_axis_1e-16_ohm_m2": 13.9, "resistivity_times_mean_free_path_along_worst_axis_1e-16_ohm_m2": 15.0}, "structure": {"cell": {"a": 4.598, "c": 3.313}, "sites": [["Ca", "1a", 0, 0, 0], ["Rh", "2e", 0, 0.5, 0.5], ["In", "1c", 0.5, 0.5, 0]], "relaxed_in": "r²SCAN", "starting_structure": "a calculated one from the Alexandria database"}, "ground_state": {"method": "r²SCAN", "program": "dft", "energy_above_hull_meV_per_atom": 53, "magnetic_order": "none"}, "notes_on_the_results": {"notes": ["The plasma frequency is 4.95 eV in the ab plane and 4.54 along c, with a root mean square of 4.82. On their own k-mesh, these sums have 0.40 states per eV and atom at the Fermi level.", "The resistivity times λ is 13.9 × 10⁻¹⁶ Ω m² in the ab plane and 15.0 along c, with a harmonic mean of 14.3."]}, "run_times": {"this_property": ["r²SCAN single point with band energies, 3 runs (4 atoms, 576 k-points): from 8 s (bands at 110 k-points) to 9 s (bands at 320 k-points) on 4 vCPUs (AMD EPYC), summing to 26 s.", "BoltzTraP2, band interpolation and Boltzmann transport, 2 runs (4 atoms, 4 bands): 11 s (272 irreducible k-points) and 12 s (110 irreducible k-points) on 4 vCPUs (AMD EPYC).", "Together these used 3.3 vCPU-minutes."]}}